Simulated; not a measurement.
{"material": "amorphous Si₅₉B₂₆N₁₅ at 2.320 g/cm³", "family": "covalent amorphous films", "design": {"base": "Si", "second": "N", "second_percent": 15, "third": "B", "third_percent": 26, "fourth": null, "fourth_percent": 0, "packing": 93}, "nominal_atomic_percent": {"B": 26.0, "N": 15.0, "Si": 59.0}, "method": "One cell of this glass, which learned potentials quenched from the melt and DFT then relaxed. One cell's values scatter about the glass's. Springs hindered gas molecules from forming while it was hot, and where there is Si they also hinder any O from bonding to C or H. The density is an input. So fast a quench leaves far more dangling bonds than a real film has, and the composition may really crystallise or unmix. VASP then calculated the cells in r²SCAN+rVV10 at one k-point, without spin. A cell counts as relaxed if no force is over 0.15 eV/Å. A learned potential proposes how the ions follow a strain or a field, and directions in which it slides are pinned. That can leave one cell's modulus a fifth too high. The moduli are Voigt's averages, an upper bound. Neighbours are counted within 0.4 Å of the sum of their covalent radii but not across four-membered rings, and their means are over the atoms other than hydrogen. The mean bond length averages each kind of bond's median, and leaves out bonds to hydrogen. The formation energy is from the elements' crystals and molecules, whose runs had their own cutoff and k-meshes, with no correction. The electrons' responses are plain r²SCAN's. The spectrum is of independent electrons on a finer mesh, with the empty bands raised by HSE06's shift. The index is at 633 nm, from ε∞ in a finite field, with that spectrum's dispersion. A defect's absorption can pull a cell's index below √ε∞.", "check_against_measurements": {"summary": "Against measurements on deposited films, at their measured densities, this method's mean error, and its root-mean-square error in a change, were: Young's modulus 15% high and 31% (9 cases, and 4 with no value); index 31% high and 76% (10 cases, and 7 with no value); dielectric constant κ 4% low and 23% (13 cases, and 1 with no value). Over amorphous materials of all sorts, they were 1% high and 2% for 50 bond lengths, and 1% high and 13% for 53 coordination numbers. The index did no better than predicting no change. No formation energy or thermal conductivity was compared.", "properties": {"Young's modulus": {"bar": "missed, with an error in a change of 31%, against a bar of 22% and 143% for predicting no change", "least_change_taken_as_resolved": "37%"}, "dielectric constant κ": {"bar": "missed, with an error in a change of 23%, against a bar of 15% and 40% for predicting no change", "least_change_taken_as_resolved": "27%"}, "mean bond length": {"bar": "missed, with an error in a change of 2.7% among films, against a bar of 2% and 22% for predicting no change", "least_change_taken_as_resolved": "4%"}, "mean coordination number": {"bar": "missed, with an error in a change of 13% (15% among films), against a bar of 10% and 69% for predicting no change", "least_change_taken_as_resolved": "17%"}}, "failed": {"refractive index": "an error in a change of 76%, against a bar of 3.5% and 18% for predicting no change"}}, "atoms_in_the_cell": {"B": 25, "N": 15, "Si": 58}, "density_g_per_cm3": 2.32, "youngs_modulus_gpa": 144.235, "mean_coordination": 4.082, "mean_bond_length_angstrom": 2.065, "formation_energy_ev_per_atom": -0.015, "pressure_gpa": -3.187, "bulk_modulus_gpa": 86.374, "shear_modulus_gpa": 59.031, "failures": [], "structure_from_the_learned_potential": {"cubic_cell_side_angstrom": 11.472, "positions_angstrom": {"B": [[5.89, 10.517, 0.515], [5.025, 10.865, 10.574], [5.979, 9.988, 4.843], [5.943, 2.499, 0.003], [5.837, 11.334, 9.062], [9.082, 10.678, 0.086], [5.124, 0.767, 0.374], [8.787, 10.541, 1.796], [10.224, 2.192, 1.126], [11.377, 0.912, 1.246], [7.764, 2.493, 11.358], [6.817, 2.815, 9.892], [9.118, 3.397, 0.516], [0.565, 9.616, 7.46], [8.224, 1.721, 9.813], [9.822, 0.395, 0.971], [10.825, 7.954, 5.994], [6.815, 1.243, 0.909], [0.432, 2.504, 0.768], [7.037, 7.616, 2.092], [10.717, 3.211, 11.152], [6.753, 1.414, 8.852], [8.331, 0.783, 11.34], [4.12, 6.597, 7.084], [7.468, 10.904, 0.672]], "N": [[1.7, 8.704, 7.587], [6.172, 10.133, 3.537], [1.294, 2.157, 3.637], [5.302, 1.126, 6.339], [0.662, 11.085, 7.532], [2.418, 1.557, 6.167], [11.147, 1.699, 5.889], [10.776, 8.845, 7.215], [2.749, 6.182, 6.991], [0.309, 6.897, 5.906], [3.986, 3.71, 6.574], [3.453, 10.693, 7.297], [5.869, 9.889, 6.175], [4.512, 7.944, 7.408], [1.283, 4.157, 5.76]], "Si": [[9.213, 5.332, 1.205], [8.93, 8.531, 2.332], [10.51, 9.361, 10.798], [6.199, 8.357, 7.04], [1.285, 3.392, 2.342], [4.276, 2.23, 3.399], [7.702, 7.046, 5.695], [6.934, 6.108, 0.78], [4.021, 2.152, 5.773], [7.591, 11.266, 3.279], [9.369, 8.453, 4.684], [9.675, 2.873, 3.049], [10.12, 2.399, 9.319], [3.37, 9.568, 10.36], [0.69, 0.554, 3.045], [3.539, 4.248, 2.406], [7.121, 3.76, 5.777], [2.411, 4.219, 9.423], [4.207, 5.699, 10.504], [11.297, 6.226, 9.061], [10.145, 4.45, 8.162], [10.013, 8.25, 8.72], [0.79, 5.597, 4.78], [2.646, 1.87, 9.437], [2.21, 10.343, 2.106], [1.753, 1.182, 0.035], [7.792, 11.006, 9.404], [6.767, 4.618, 8.821], [1.113, 6.483, 1.01], [7.58, 8.492, 8.978], [7.438, 6.237, 3.468], [5.105, 11.141, 7.214], [5.191, 4.339, 0.689], [2.225, 0.426, 7.479], [5.308, 4.827, 6.876], [10.376, 0.945, 4.479], [8.348, 5.197, 7.042], [8.641, 0.091, 7.199], [1.145, 2.436, 5.352], [10.827, 0.894, 7.436], [6.557, 1.855, 2.822], [10.938, 4.85, 2.997], [3.476, 8.312, 2.372], [3.536, 0.812, 1.6], [4.9, 1.48, 9.912], [7.576, 3.831, 3.509], [3.302, 9.132, 8.043], [8.936, 10.707, 5.106], [1.294, 7.046, 7.36], [6.458, 6.596, 10.024], [6.887, 1.738, 6.891], [2.43, 6.269, 3.082], [10.407, 7.44, 0.818], [3.105, 7.54, 0.123], [5.685, 9.133, 2.087], [1.272, 10.305, 11.35], [2.489, 4.458, 7.018], [0.56, 4.804, 10.845]]}}, "structure_relaxed_by_dft": {"cubic_cell_side_angstrom": 11.472, "positions_angstrom": {"B": [[5.891, 10.574, 0.629], [5.039, 10.893, 10.585], [5.991, 10.018, 4.884], [5.942, 2.509, 0.027], [5.795, 11.343, 9.06], [9.096, 10.666, 0.101], [5.115, 0.76, 0.392], [8.751, 10.467, 1.794], [10.219, 2.159, 1.012], [11.415, 0.899, 1.252], [7.762, 2.498, 11.382], [6.829, 2.82, 9.905], [9.106, 3.397, 0.552], [0.562, 9.635, 7.463], [8.245, 1.712, 9.85], [9.852, 0.382, 0.97], [10.83, 7.953, 5.986], [6.797, 1.244, 0.939], [0.424, 2.48, 0.749], [6.979, 7.609, 2.134], [10.746, 3.217, 11.109], [6.775, 1.397, 8.862], [8.42, 0.816, 11.433], [4.14, 6.602, 7.064], [7.468, 10.904, 0.636]], "N": [[1.698, 8.715, 7.58], [6.155, 10.149, 3.574], [1.296, 2.161, 3.623], [5.297, 1.155, 6.362], [0.649, 11.11, 7.543], [2.401, 1.576, 6.174], [11.126, 1.704, 5.852], [10.772, 8.861, 7.209], [2.771, 6.185, 6.987], [0.327, 6.904, 5.905], [3.987, 3.725, 6.532], [3.426, 10.701, 7.269], [5.885, 9.913, 6.219], [4.513, 7.956, 7.4], [1.279, 4.164, 5.754]], "Si": [[9.255, 5.337, 1.103], [8.915, 8.464, 2.362], [10.516, 9.368, 10.787], [6.2, 8.371, 7.051], [1.313, 3.392, 2.315], [4.251, 2.21, 3.396], [7.695, 7.076, 5.733], [6.966, 6.063, 0.841], [4.012, 2.158, 5.758], [7.585, 11.26, 3.293], [9.38, 8.428, 4.691], [9.62, 2.885, 2.981], [10.137, 2.393, 9.274], [3.398, 9.577, 10.36], [0.727, 0.513, 3.047], [3.537, 4.246, 2.407], [7.176, 3.754, 5.796], [2.416, 4.217, 9.397], [4.198, 5.716, 10.516], [11.328, 6.236, 9.044], [10.189, 4.456, 8.101], [10.024, 8.249, 8.718], [0.775, 5.6, 4.77], [2.665, 1.872, 9.449], [2.197, 10.295, 2.103], [1.778, 1.17, 0.058], [7.762, 10.923, 9.301], [6.753, 4.62, 8.825], [1.129, 6.494, 0.985], [7.586, 8.479, 8.981], [7.184, 6.255, 3.564], [5.072, 11.164, 7.217], [5.181, 4.343, 0.705], [2.217, 0.448, 7.493], [5.322, 4.817, 6.843], [10.387, 0.945, 4.418], [8.371, 5.211, 7.052], [8.641, 0.071, 7.132], [1.133, 2.448, 5.335], [10.807, 0.888, 7.392], [6.531, 1.864, 2.855], [10.928, 4.81, 2.981], [3.473, 8.302, 2.396], [3.522, 0.771, 1.619], [4.923, 1.481, 9.933], [7.558, 3.852, 3.525], [3.297, 9.143, 8.046], [8.966, 10.688, 5.062], [1.305, 7.05, 7.358], [6.468, 6.578, 10.078], [6.909, 1.736, 6.906], [2.424, 6.257, 3.08], [10.423, 7.453, 0.828], [3.106, 7.568, 0.132], [5.644, 9.145, 2.138], [1.292, 10.314, 11.334], [2.489, 4.456, 7.007], [0.562, 4.832, 10.813]]}}, "run_times": ["melt and quenches on learned NEPs in LAMMPS, and an anneal on PET-MAD-S 1.6, 6 runs (98 to 102 atoms): 2,830 to 5,850 s each on 4 vCPUs (AMD EPYC, Intel Xeon).", "r²SCAN+rVV10 relaxation in VASP, 6 runs (98 to 102 atoms): 439 to 3,910 s each on 16 vCPUs (AMD EPYC, Intel Xeon).", "r²SCAN response to a field in VASP, 2 runs (98 to 102 atoms): 1,015 to 1,989 s each on 16 vCPUs (AMD EPYC, Intel Xeon).", "r²SCAN+rVV10 force constants in VASP, 2 runs (98 to 102 atoms): 548 to 766 s each on 16 vCPUs (AMD EPYC, Intel Xeon).", "r²SCAN+rVV10 elastic constants in VASP, 6 runs (98 to 102 atoms): 956 to 1,853 s each on 16 vCPUs (AMD EPYC, Intel Xeon).", "HSE06 levels in VASP, 4 runs (98 to 102 atoms): 97 to 243 s each on 16 vCPUs (AMD EPYC).", "r²SCAN optical spectrum in VASP, 4 runs (98 to 102 atoms): 531 to 714 s each on 16 vCPUs (AMD EPYC, Intel Xeon).", "r²SCAN response to a field in VASP, with no result, 2 runs: 116 to 123 s each on 16 vCPUs (AMD EPYC)."]}